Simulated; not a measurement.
{"formula": "Y3GaSe6", "space_group": "Cmc2_1", "property": "effective masses", "method": {"name": "r²SCAN+rVV10 without spin–orbit coupling or phonons, as the bare bands' conductivity masses, averaged over each edge's carriers at 300 K", "program": "The DFT code and BoltzTraP2 26.3.1", "known_error": "In our tests against HSE06 with spin–orbit coupling, r²SCAN's mean masses were 8% off for the electrons of 12 semiconductors and 13% off for the holes of nine, which were mostly too light."}, "notes": ["A carrier's mass is the harmonic mean over directions.", "The distance to the next band is the least at one k-point, among the states within 0.1 eV of the edge.", "Coordinates of k are in the reciprocal axes of the conventional cell.", "The remaining notes are on the crystal's structure and ground state.", "The gap in r²SCAN+rVV10 is typically 20 to 30% too narrow, by our tests."], "caution": "Some of these results are doubtful; see the notes after them.", "values": {"electron_mass_mₑ": 0.78, "electron_masses_by_direction_mₑ": {"along c": 0.55, "along b": 0.75, "along a": 1.4}, "electron_density_of_states_mass_mₑ": 1.5, "effective_density_of_conduction_states_at_300_K_per_cm3": 4.5e+19, "conduction_bottom_at": "near k = (0, 0, 0.36)", "distance_to_the_next_conduction_band_eV": 0.02, "hole_mass_mₑ": 0.62, "hole_masses_by_direction_mₑ": {"along a": 0.26, "along c": 1.0, "along b": 37}, "hole_density_of_states_mass_mₑ": 1.9, "effective_density_of_valence_states_at_300_K_per_cm3": 6.7e+19, "valence_top_at": "zone-boundary point k = (0, 1, 0)", "distance_to_the_next_valence_band_eV": 0.12}, "structure": {"cell": {"a": 11.151, "b": 13.799, "c": 6.703}, "sites": [["Y", "4a", 0, 0.0963, 0], ["Y", "8b", 0.1834, 0.4019, 0.1003], ["Ga", "4a", 0, 0.2974, 0.6357], ["Se", "4a", 0, 0.2811, 0.281], ["Se", "4a", 0, 0.4597, 0.7826], ["Se", "8b", 0.1632, 0.0351, 0.2984], ["Se", "8b", 0.1677, 0.2321, 0.8171]], "relaxed_in": "r²SCAN+rVV10", "starting_structure": "a calculated one from the Alexandria database"}, "ground_state": {"method": "r²SCAN+rVV10", "program": "dft", "energy_above_hull_meV_per_atom": 10, "magnetic_order": "none"}, "notes_on_the_results": {"notes": ["With spin–orbit coupling the valence top is at Γ, so the holes' masses may differ from these."]}, "run_times": {"this_property": ["r²SCAN+rVV10 single point with band energies, 6 runs (20 atoms, 16 k-points): from 13 s (bands at 24 k-points) to 4.8 min (bands at 320 k-points) on 16 vCPUs, summing to 11 min.", "r²SCAN+rVV10 single point with band energies (20 atoms, 16 k-points, bands at 1 k-point): 14 s on 4 vCPUs (AMD EPYC).", "BoltzTraP2, band interpolation and Boltzmann transport (20 atoms, 7 bands, 632 irreducible k-points): 12 s on 4 vCPUs (AMD EPYC).", "Together these used 3.0 vCPU-hours."]}}